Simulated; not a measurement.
{"formula": "TlHgScF6", "space_group": "P312", "property": "effective masses", "method": {"name": "r²SCAN without spin–orbit coupling or phonons, as the bare bands' conductivity masses, averaged over each edge's carriers at 300 K", "program": "The DFT code and BoltzTraP2 26.3.1", "known_error": "In our tests against HSE06 with spin–orbit coupling, r²SCAN's mean masses were 8% off for the electrons of 12 semiconductors and 13% off for the holes of nine, which were mostly too light."}, "notes": ["A carrier's mass is the harmonic mean over directions.", "The distance to the next band is the least at one k-point, among the states within 0.1 eV of the edge.", "Spin–orbit coupling on its heavy atoms can change the masses markedly.", "Coordinates of k are in the reciprocal axes of the conventional cell.", "The remaining notes are on the crystal's structure and ground state.", "The gap of a halide in r²SCAN is typically 25 to 35% too narrow, by our tests."], "structure": {"cell": {"a": 5.926, "c": 5.546}, "sites": [["Tl", "1a", 0, 0, 0], ["Hg", "1d", "1/3", "2/3", 0.5], ["Sc", "1f", "2/3", "1/3", 0.5], ["F", "6l", 0.3968, 0.0354, 0.2977]], "relaxed_in": "r²SCAN", "starting_structure": "a calculated one from the Alexandria database"}, "values": {"electron_mass_mₑ": 1.1, "electron_masses_by_direction_mₑ": {"in the ab plane": 0.94, "along c": 1.5}, "electron_density_of_states_mass_mₑ": 1.0, "effective_density_of_conduction_states_at_300_K_per_cm3": 2.6e+19, "conduction_bottom_at": "A", "distance_to_the_next_conduction_band_eV": 2.65, "hole_mass_mₑ": 2.0, "hole_masses_by_direction_mₑ": {"in the ab plane": 2.1, "along c": 1.9}, "hole_density_of_states_mass_mₑ": 3.0, "effective_density_of_valence_states_at_300_K_per_cm3": 1.3e+20, "valence_top_at": "near k = (0.32, 0.32, 0.18)", "distance_to_the_next_valence_band_eV": 0.93}, "ground_state": {"method": "r²SCAN", "program": "dft", "energy_above_hull_meV_per_atom": 62, "magnetic_order": "none"}, "run_times": {"this_property": ["r²SCAN single point with band energies, 3 runs (9 atoms, 4×4×4 k-mesh): from 6 s (bands at 1 k-point) to 15 s (bands at 52 k-points) on 4 vCPUs (Intel Xeon), summing to 31 s.", "r²SCAN single point with band energies, 3 runs (9 atoms, 4×4×4 k-mesh): from 9 s (bands at 212 k-points) to 35 s (bands at 320 k-points) on 16 vCPUs (Intel Xeon), summing to 61 s.", "BoltzTraP2, band interpolation and Boltzmann transport (9 atoms, 2 bands, 250 irreducible k-points): 4 s on 4 vCPUs (AMD EPYC).", "Together these used 19 vCPU-minutes."]}}